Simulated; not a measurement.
{"formula": "YSc2N", "space_group": "R-3m", "property": "a calculation that gave no result", "of": {"calculation": "magnetocrystalline anisotropy", "settings": {"functional": "r2SCAN", "self-consistent": false}}, "method": {"name": "magnetocrystalline anisotropy, for the crystal as relaxed in r²SCAN", "program": "dft"}, "notes": ["The remaining notes are on the crystal's structure and ground state.", "r²SCAN can give a metal moments that are too large, or that the real one lacks, and can choose the wrong order."], "structure": {"cell": {"a": 3.287, "c": 25.457}, "sites": [["Y", "3a", 0, 0, 0], ["Sc", "6c", 0, 0, 0.2142], ["N", "3b", 0, 0, 0.5]], "relaxed_in": "r²SCAN", "starting_structure": "a calculated one from the Alexandria database"}, "ground_state": {"method": "r²SCAN", "program": "dft", "energy_above_hull_meV_per_atom": 127, "magnetic_order": "antiferromagnetic"}, "notes_on_the_results": {"notes": ["The anisotropy is not settled, since the spins' response to spin–orbit coupling could not be solved."]}, "run_times": {"this_calculation": ["r²SCAN single point with force-theorem magnetic anisotropy, stopped by an error (8 atoms, 289 k-points, spin-polarised): 29 s on 16 vCPUs (AMD EPYC)."]}}